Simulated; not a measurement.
{"formula": "Zn5Bi", "space_group": "P6/mmm", "property": "orbital make-up of the electronic states", "method": {"name": "r²SCAN, with Löwdin's projections of the states", "program": "our DFT code", "known_error": "In our tests on 61 crystals, our DFT code and VASP agreed within 0.05 eV on a centre and 1 point on a share nine times in ten, but another choice of orbitals often changes a share by 10 to 60% of itself, and typically moves a centre by 0.1 eV, or by 0.3 for an early metal's d and 0.7 for a metal's p."}, "notes": ["Our DFT code projects the states on free atoms' orbitals, made orthogonal by Löwdin's method, and our own script averages over energy, so counts and shares are approximate.", "A shell's centre is the mean energy of the middle 80% of its filled states, over all its element's atoms, and its marks are the means around their 10% and 90% points. Its count includes its share of the bonds, so a formally empty shell has one too.", "In our tests against measurement (in arXiv:1505.05245 and arXiv:2007.11150), r²SCAN put the d states of Zn and Cd 1.6 to 3.2 eV too high.", "Energies are from the Fermi level, and states are counted down to −17 eV. A shell may have gaps between its marks, so its centre is a mean and needn't be a level. Weight in a distant band can pull a mark far out, and the centre too.", "Densities of states are of both spins, and are converged to about 5%, except beside narrow peaks and in dips. Those at the Fermi level are averaged over about 0.1 eV, so beside a steep edge they take in its tail.", "These states are calculated without spin–orbit coupling, which would split Bi 6p."], "caution": "Some of these results are doubtful; see the notes after them.", "values": {"filled_shells": {"Zn 3d": {"electrons_per_atom": 10.0, "centre_eV": -8.02, "lower_mark_eV": -8.6, "upper_mark_eV": -7.5}, "Bi 6s": {"electrons_per_atom": 2.0, "centre_eV": -11.39, "lower_mark_eV": -12.4, "upper_mark_eV": -6.4}, "Bi 6p": {"electrons_per_atom": 3.9, "centre_eV": -3.5, "lower_mark_eV": -7.7, "upper_mark_eV": -0.8}}, "states_at_the_fermi_level_per_eV_per_atom": 0.32, "mean_states_per_eV_per_atom_in_ranges_from_the_fermi_level": {"−1.5 to 0 eV": 0.29, "−0.3 to 0 eV": 0.32, "0 to 0.3 eV": 0.32, "0 to 1.5 eV": 0.37}, "shares_at_the_fermi_level_percent": {"Bi 6p": 25, "Zn 3d": 2, "the rest": 72}, "states_at_the_fermi_level_per_eV_per_atom_of_its_element": {"Zn 3d": 0.009, "Bi 6s": 0.004, "Bi 6p": 0.48}}, "structure": {"cell": {"a": 5.407, "c": 4.207}, "sites": [["Zn", "2c", "1/3", "2/3", 0], ["Zn", "3g", 0.5, 0, 0.5], ["Bi", "1a", 0, 0, 0]], "relaxed_in": "r²SCAN", "starting_structure": "a calculated one from the Alexandria database"}, "ground_state": {"method": "r²SCAN", "program": "our DFT code", "energy_above_hull_meV_per_atom": 155, "magnetic_order": "none"}, "notes_on_the_results": {"notes": ["Within 1.5 eV of the Fermi level the density of states, per eV and atom and averaged over about 0.1 eV, is highest (0.43) at +1.40 eV. Within 1.5 eV of the Fermi level it is lowest (0.24) at −1.20 eV.", "The rest of the states lies in shells that aren't named, such as most elements' outer s, or in no orbital, as between the atoms. At the Fermi level it is so large that the named shells are a poor description. Most metals' empty p shells aren't projected on, so their neighbours' counts and shares take in part of that weight."]}, "run_times": {"this_property": ["Our DFT code, r²SCAN single point with density of states (6 atoms, 576 k-points, 3,136-point k-mesh for the density of states): 34 s on 4 vCPUs (Intel Xeon)."]}}